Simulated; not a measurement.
{"step": "Mo(OH)F4* → MoF4* + OH*", "face": "Mo(110)", "about": "Part of a network of reactions for the thermal atomic layer deposition of Mo on itself. The slab was cut from the crystal at rev-vdW-DF2's lattice (a = 3.149 Å), and is 6.7 Å thick, with its lowest 50% of atoms held. In rev-vdW-DF2's tests of this slab with Cl, CO and an adatom, a finer k-mesh than the energies' moved an energy of adsorption by up to 0.03 eV (1.5%), a wider cell (where the site was the same) by 0.02 eV (0.8%), and more held layers by 0.02 eV (0.9%), where the percentages are of those energies' mean size. ", "method": "Plane-wave PAW DFT in our DFT code. rev-vdW-DF2 made the structures and vibrations, from starts that learned potentials proposed, and r²SCAN+rVV10, optB88-vdW and RPBE are single points on those structures. optB88-vdW is close kin to rev-vdW-DF2, so their agreement shows little, and RPBE has no dispersion, so it binds large fragments too weakly. A star marks what is adsorbed. Each fragment is alone in its cell on a clean face, where a film that grows is crowded and rough. Energies are electronic, with no zero-point energy unless they say so. The slab is Mo64, with its lowest 32 atoms held, in a cell of 1.12 nm² by 25 Å, with a dipole correction. Its k-mesh is 2×2 shifted for structures and 3×3 for energies, which are extrapolated from a Gaussian smearing of 0.2 eV. Each energy had a search for lower electronic states. rev-vdW-DF2's also tested for a magnet, and the other methods have spin only where it found one. Wavenumbers are with the slab held still, so by the reduced mass the stretch of a bond to one of its atoms is too low, by up to about half where that atom is much the lighter. Reactants and products are each at their lowest found, and apart, from runs that aren't among those timed here. Atoms count as bonded within 1.22 times the sum of their covalent radii plus 0.1 Å, and hollows of different stacking aren't told apart.", "search": "The learned potential PET-MAD began 18 scans and 40 guesses with the bonds half made, and refined the lowest, which it also tried at 24 other places. Another learned potential climbed from 32 copies of the lowest tops. DFT tried 2 of the lowest paths, and a lower one may exist. Moves between sites and conformers are taken to be faster than the step. One calculator jumped between all these structures, which is the likely cause of any warning on its trajectory's energy.", "known_errors": ["Against 15 barriers of small molecules on Ru, Rh, Ir and NiAl, derived from measurements (three are those of functionals that match molecular beams, one of them RPBE), the mean absolute error was 0.41 eV (46% of the mean size) in rev-vdW-DF2, 0.50 (55%) in r²SCAN+rVV10, 0.35 (39%) in optB88-vdW and 0.16 (18%) in RPBE. On average rev-vdW-DF2 put the 7 from the gas 0.56 eV (77%) too low, the 5 splittings on the surface 0.29 eV (31%) too low and the 3 recombinations 0.28 eV (22%) too high. In rev-vdW-DF2, 29 differences between them of over 0.2 eV (0.87 on average) were 58% off, and 86% had the right sign. So rev-vdW-DF2 missed our pass mark (0.2 eV and 25%, with differences under 50% off and 85% right in sign). RPBE met it. Trends between faces are barely tested. No measured case had a halogen, a precursor or a large ligand, or was on Mo or a silicide.", "In all 26 whole reactions that were checked against tabulated enthalpies (of metal halides, carbonyls and RuO₄), all four methods put the way from the gaseous precursor to the film too far uphill, by a mean 1.6 to 1.9 eV a molecule (47% to 57% of the mean size). Their spread doesn't show this error, and how it's shared among the steps is unknown.", "A random 162 steps were searched again on PET-MAD alone, about three times as hard and from another seed. In rev-vdW-DF2 its top was over 0.1 eV lower (about 14% of a typical barrier) in 24, and that much higher in 11. Only 10 of the lower ones were converged saddles that lead to the products, and those were at most 0.5 eV lower.", "As a test of the program alone, VASP made r²SCAN+rVV10 single points on the same structures for 1099 steps of smaller fragments without spin. Its barriers differed from our DFT code's by a mean 0.004 eV (0.6% of their mean size), and by at most 0.03."], "outcome": "The top is a saddle that was converged on DFT's forces, with a negative curvature along its mode. DFT relaxations from its two sides gave the structures before and after it. Those could stop at 0.05 eV/Å, so either may be a shelf and no true minimum.", "top_above_the_reactants_eV": {"rev-vdW-DF2": 0.12, "r²SCAN+rVV10": 0.14, "optB88-vdW": 0.11, "RPBE": 0.09, "range": "0.05 eV, 43% of their mean size (0.03 eV without RPBE)"}, "reaction_energy_eV": {"rev-vdW-DF2": -0.52, "r²SCAN+rVV10": -0.55, "optB88-vdW": -0.52, "RPBE": -0.48, "range": "0.07 eV, 14% of their mean size (0.03 eV without RPBE)", "signs": "agree"}, "rates": {"about": "By transition-state theory, at kT/h over the highest in free energy of the top and the two sides, with no tunnelling, diffusion or count of equivalent paths. Where two fragments meet, a constant is per site, and is to be multiplied by both coverages. The adsorbate's atoms vibrate harmonically on a rigid slab, with imaginary modes and those under 50 cm⁻¹ raised to that, which understates the entropy of what is loosely bound.", "°C": [200, 300, 400], "forward": {"rev-vdW-DF2_zero_point_change_to_the_top_eV": -0.04, "rev-vdW-DF2_prefactor_over_the_top_at_300_°C_per_s": "1.0e+13", "log10_rate_constant_per_s": {"rev-vdW-DF2": [12.1, 12.3, 12.5], "r²SCAN+rVV10": [11.9, 12.1, 12.3], "optB88-vdW": [12.2, 12.4, 12.5], "RPBE": [12.4, 12.5, 12.6], "range": [0.5, 0.4, 0.3], "range_without_RPBE": [0.3, 0.3, 0.2]}}, "backward": {"rev-vdW-DF2_zero_point_change_to_the_top_eV": 0.0, "rev-vdW-DF2_prefactor_over_the_top_at_300_°C_per_s": "3.7e+12", "log10_rate_constant_per_s": {"rev-vdW-DF2": [5.8, 7.0, 7.8], "r²SCAN+rVV10": [5.2, 6.5, 7.4], "optB88-vdW": [5.9, 7.0, 7.9], "RPBE": [6.4, 7.5, 8.3], "range": [1.2, 1.0, 0.9], "range_without_RPBE": [0.7, 0.5, 0.5]}}}, "in_rev-vdW-DF2": {"apart": {"Mo(OH)F4*": "Mo to 4 Mo; F to 1 Mo (×3); O to 2 Mo", "MoF4*": "Mo to 4 Mo; F to 1 Mo (×4)", "OH*": "O to 3 Mo"}, "along_the_path": {"before": {"eV_against_the_top_on_the_structures_mesh": -0.08, "parting_Mo1–O6_Å": 2.26, "bonded": "Mo to 4 Mo; F to 1 Mo (×3); O to 2 Mo"}, "top": {"eV_against_the_top_on_the_structures_mesh": 0.0, "parting_Mo1–O6_Å": 2.66, "bonded": "Mo to 4 Mo; F to 1 Mo (×3); O to 2 Mo"}, "after": {"eV_against_the_top_on_the_structures_mesh": -0.66, "parting_Mo1–O6_Å": 3.29, "bonded": "Mo to 4 Mo; F to 1 Mo (×3); O to 3 Mo"}}, "at_the_top": {"bonds_to_the_slab_Å": {"Mo1–Mo(s)": [2.49, 2.9, 2.9, 3.2], "F2–Mo(s)": [2.13], "F3–Mo(s)": [2.15], "F4–Mo(s)": [2.2], "O6–Mo(s)": [2.08, 2.19]}, "own_bonds_Å": {"Mo1–F2": 2.0, "Mo1–F3": 2.05, "Mo1–F4": 2.01, "Mo1–F5": 1.9, "O6–H7": 0.98}, "bader_charge_e": -1.68, "bader_charges_e": {"Mo1": 1.54, "F2": -0.67, "F3": -0.68, "F4": -0.68, "F5": -0.63, "O6": -1.16, "H7": 0.58}, "work_function_eV": {"clean": 4.84, "with_it": 5.01}, "d_band_centre_of_the_bonded_atoms_when_clean_eV": -0.21, "largest_move_of_a_slab_atom_Å": 0.14, "wavenumbers_cm-1": "124i 62 84 108 147 176 190 219 240 261 294 306 329 425 439 453 466 492 588 716 3549", "structure_Å": "Mo1 0.00 0.00 2.17; F2 -1.05 -1.70 2.18; F3 -1.88 0.80 2.28; F4 1.51 -1.32 2.27; F5 0.38 1.43 3.37; O6 2.31 1.22 1.64; H7 2.22 1.93 2.31; Mo(s) -1.04 -1.69 0.05; Mo(s) -1.86 0.91 0.14; Mo(s) 1.78 -1.69 0.11; Mo(s) 0.82 1.02 0.05; Mo(s) 3.63 0.90 0.06"}}, "run_times": ["a search for a fragment's poses with the learned potential PET-MAD (71 atoms): 882 s on 16 vCPUs (AMD EPYC).", "a search for a step's saddles with the learned potential PET-MAD (71 atoms): 1,174 s on 16 vCPUs (AMD EPYC).", "rev-vdW-DF2 search for a saddle and its ends in our DFT code, with the learned potential PET-MAD choosing the steps, 2 runs (71 atoms): 459 to 559 s each on 16 vCPUs (AMD EPYC).", "rev-vdW-DF2 relaxation of a slab in our DFT code (64 atoms): 29 s on 16 vCPUs (AMD EPYC).", "rev-vdW-DF2 single point on a slab in our DFT code, with a search for lower electronic states, 3 runs (64 to 71 atoms): 20 to 467 s each on 16 vCPUs (AMD EPYC).", "r²SCAN+rVV10 single point on a slab in our DFT code, with a search for lower electronic states, 2 runs (64 to 71 atoms): 166 to 224 s each on 16 vCPUs (AMD EPYC).", "optB88-vdW single point on a slab in our DFT code, with a search for lower electronic states, 2 runs (64 to 71 atoms): 41 to 60 s each on 16 vCPUs (AMD EPYC).", "RPBE single point on a slab in our DFT code, with a search for lower electronic states, 2 runs (64 to 71 atoms): 45 to 54 s each on 16 vCPUs (AMD EPYC).", "searches for saddles and their ends with a learned potential, and not DFT (71 atoms): 23 s on one shared H100.", "rev-vdW-DF2 force constants of an adsorbate by finite differences in our DFT code, 2 runs (71 atoms): 388 to 456 s each on 16 vCPUs (AMD EPYC)."]}